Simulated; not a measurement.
{"formula": "LiAc3B2O8", "space_group": "P-3m1", "property": "refractive index and optical absorption", "method": {"name": "r²SCAN by independent particles, moved to HSE06's gap, without excitons, local fields, phonons or spin–orbit coupling", "program": "dft", "known_error": "In our tests on 54 crystals with direct gaps over 1.2 eV, it missed the refractive index measured below the gap by 3% on average, while Abbe numbers were about a quarter too high, and absorption near the edge was often only half the measured."}, "notes": ["The remaining notes are on the crystal's structure and ground state.", "The gap in r²SCAN is typically 20 to 30% too narrow, by our tests."], "caution": "Some of these results are doubtful; see the notes after them.", "structure": {"cell": {"a": 5.319, "c": 6.822}, "sites": [["Li", "1a", 0, 0, 0], ["Ac", "1b", 0, 0, 0.5], ["Ac", "2d", "1/3", "2/3", 0.1603], ["B", "2d", "1/3", "2/3", 0.7206], ["O", "2d", "1/3", "2/3", 0.5088], ["O", "6i", 0.1814, 0.8186, 0.804]], "relaxed_in": "r²SCAN", "starting_structure": "a calculated one from the Alexandria database"}, "values": {"refractive_index_at_long_wavelengths": 1.95, "electronic_permittivity": 3.79, "refractive_index_at_589_nm": 1.97, "refractive_index_at_589_nm_by_polarisation": {"across c": 1.96, "along c": 2.0}, "birefringence_at_long_wavelengths": 0.037, "birefringence_at_589_nm": 0.039, "abbe_number": 55, "onset_of_direct_absorption_at_1_per_μm_eV": 6.12, "onset_above_band_gap_eV": 0.26, "onset_of_direct_absorption_at_10_per_μm_eV": 6.84, "direct_absorption_at_589_nm_per_μm": 0, "efficiency_of_an_ideal_solar_cell_0.5_μm_thick_by_direct_absorption_percent": 0.0}, "ground_state": {"method": "r²SCAN", "program": "dft", "energy_above_hull_meV_per_atom": 21, "magnetic_order": "none"}, "notes_on_the_results": {"notes": ["Every transition is moved up by 0.90 eV, which makes the least direct gap 6.10 eV, as in HSE06. The band gap in HSE06 is 5.86 eV, and without phonons nothing is absorbed between the two.", "The transition across r²SCAN's least direct gap, at Γ, is weak: its Kane energy 2|p|²/m is 0.89 eV, as a mean over polarisations (0.21 across c and 2.2 along c). Several states lie at each end, and the Kane energy is summed over those at one end. The first transition at that point whose mean Kane energy is 1 eV or more lies 0.64 eV higher.", "Some polarisation reaches 1 per μm at 6.10 eV, and at 6.36 eV all of them do, a spread of 0.26 eV. By axis, it is first reached at 6.36 eV across c and 6.10 eV along c.", "Up to 13 eV, the mean ε₂, smoothed by 0.1 eV, has a peak of 6.1 at 10.2 eV.", "Spin–orbit coupling, which is left out, narrows the least direct gap by 0.20 eV, and may move the onsets by as much.", "The onsets share the error of HSE06's gap. In our tests on crystals other than halides to which it gave 4 to 6 eV, HSE06 missed 14 measured band gaps by 0.4 eV on average, nearly always too narrow, and 28 edges of absorption by as much, either way."]}, "run_times": {"this_property": ["HSE06 single point with band energies (14 atoms, 36 k-points, bands at 2 k-points): 18 s on 16 vCPUs (Intel Xeon).", "r²SCAN single point with independent-particle optics, 2 runs (14 atoms, 108 k-points): 21 s (1 k-point for the optics, 62 empty bands) and 16 min (75 empty bands, k·p interpolation between the k-points) on 4 vCPUs (Intel Xeon).", "Together these used 72 vCPU-minutes."]}}